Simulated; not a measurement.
{"series": "Wet etching by HF, with 3 further water molecules: Ge–OGeH₃, with GeH₃ or OH on the centre", "what_changes": "the number of OH groups on the centre", "about": "These values are gathered from the members' own records, and the series may have further members that aren't given here. A pair of members is compared in the methods that have both. The methods disagree on it if two put it in opposite orders, each by more than any stated margin, and it's otherwise too close to tell if one is within that margin. Signs are counted likewise. A percentage is null where the mean size is within the margin. Agreement between methods doesn't show that they're right.", "quantities": [{"quantity": "the free-energy barrier at 25 °C, in kJ/mol, as the largest rise from the separate reactants, their complex or an intermediate", "methods_and_checks": ["Each cluster is a free molecule, whose name gives the bond that breaks after a dash, or as atoms 1 and 2 of its SMILES, and one step's rate isn't a film's etch rate. The functionals' values are def2-TZVPD single points by PySCF 2.15.1, in SMD water unless another continuum is named, on B3LYP-D4's structures, which a learned potential proposed, and with B3LYP-D4's vibrations. Any CCSD(T) is Psi4 1.11's DLPNO, with MP2's correction to the basis limit and ωB97M-V's solvation. The separate reactants are the cluster alone, and the etchant with its waters, each at 1 mol/L but for water, which is pure. Every method's barrier is along the path whose top is the lowest found by ωB97M-V, though it may start from a minimum beside that path, and every method's highest free energy is on that same path, which needn't be the lowest by the other methods. These calculations missed their check against measurements. ωB97M-V's barriers are 13 kJ/mol (17%) off on average for molecules in water, and order 49 of 53 clearly different pairs rightly, but its differences are about as far off as the measured ones are large. Against films' etch rates it's 27 kJ/mol (30%) off for Si, Ge and their compounds, and 44 (54%) too low for metals' oxides. It orders only 24 of 35 clear pairs of films rightly, and wrongly makes nitride faster than silica in dilute HF, and Ge slower than Si in H₂O₂."], "members": [{"member": "Ge(GeH₃)₃–OGeH₃", "note": "Associative. Its record lists a doubt.", "ωB97M-V": 66.9, "PBE0-D3(BJ)": 73.1, "r²SCAN-D4": 76.9, "LC-ωPBE-D3(BJ)": 63.4, "ωB97M-V in C-PCM": 107.7}, {"member": "Ge(GeH₃)₂(OH)–OGeH₃", "note": "Associative.", "ωB97M-V": 50.2, "PBE0-D3(BJ)": 53.1, "r²SCAN-D4": 44.7, "LC-ωPBE-D3(BJ)": 51.9, "ωB97M-V in C-PCM": 53.4}, {"member": "Ge(GeH₃)(OH)₂–OGeH₃", "note": "Associative.", "ωB97M-V": 54.6, "PBE0-D3(BJ)": 60.2, "r²SCAN-D4": 52.6, "LC-ωPBE-D3(BJ)": 58.1, "ωB97M-V in C-PCM": 59.2}, {"member": "Ge(OH)₃–OGeH₃", "note": "Associative.", "ωB97M-V": 43.2, "PBE0-D3(BJ)": 44.9, "r²SCAN-D4": 33.1, "LC-ωPBE-D3(BJ)": 46.7, "ωB97M-V in C-PCM": 49.4}], "agreement": {"margin": 4.0, "all methods": {"on_each_member's_sign": {"agree": 4, "disagree": 0}, "on_each_pair's_order": {"agree": 5, "disagree": 0, "too_close_to_tell": 1}}, "PBE0-D3(BJ) against ωB97M-V": {"on_each_member's_sign": {"agree": 4, "disagree": 0}, "on_each_pair's_order": {"agree": 6, "disagree": 0}, "mean_difference": 4.1, "mean_absolute_difference_as_percent_of_the_mean_size": 7.6, "mean_absolute_difference_in_changes_between_members_as_percent_of_their_mean_size": 21.5}, "r²SCAN-D4 against ωB97M-V": {"on_each_member's_sign": {"agree": 4, "disagree": 0}, "on_each_pair's_order": {"agree": 6, "disagree": 0}, "mean_difference": -1.9, "mean_absolute_difference_as_percent_of_the_mean_size": 12.8, "mean_absolute_difference_in_changes_between_members_as_percent_of_their_mean_size": 84.5}, "LC-ωPBE-D3(BJ) against ωB97M-V": {"on_each_member's_sign": {"agree": 4, "disagree": 0}, "on_each_pair's_order": {"agree": 6, "disagree": 0}, "mean_difference": 1.3, "mean_absolute_difference_as_percent_of_the_mean_size": 5.7, "mean_absolute_difference_in_changes_between_members_as_percent_of_their_mean_size": 30.2}, "ωB97M-V in C-PCM against ωB97M-V": {"on_each_member's_sign": {"agree": 4, "disagree": 0}, "on_each_pair's_order": {"agree": 5, "disagree": 0, "too_close_to_tell": 1}, "mean_difference": 13.7, "mean_absolute_difference_as_percent_of_the_mean_size": 25.5, "mean_absolute_difference_in_changes_between_members_as_percent_of_their_mean_size": 151.5}}}, {"quantity": "the path's highest free energy above the separate reactants at 25 °C, in kJ/mol", "methods_and_checks": ["Each cluster is a free molecule, whose name gives the bond that breaks after a dash, or as atoms 1 and 2 of its SMILES, and one step's rate isn't a film's etch rate. The functionals' values are def2-TZVPD single points by PySCF 2.15.1, in SMD water unless another continuum is named, on B3LYP-D4's structures, which a learned potential proposed, and with B3LYP-D4's vibrations. Any CCSD(T) is Psi4 1.11's DLPNO, with MP2's correction to the basis limit and ωB97M-V's solvation. The separate reactants are the cluster alone, and the etchant with its waters, each at 1 mol/L but for water, which is pure. Every method's barrier is along the path whose top is the lowest found by ωB97M-V, though it may start from a minimum beside that path, and every method's highest free energy is on that same path, which needn't be the lowest by the other methods. These calculations missed their check against measurements. ωB97M-V's barriers are 13 kJ/mol (17%) off on average for molecules in water, and order 49 of 53 clearly different pairs rightly, but its differences are about as far off as the measured ones are large. Against films' etch rates it's 27 kJ/mol (30%) off for Si, Ge and their compounds, and 44 (54%) too low for metals' oxides. It orders only 24 of 35 clear pairs of films rightly, and wrongly makes nitride faster than silica in dilute HF, and Ge slower than Si in H₂O₂."], "members": [{"member": "Ge(GeH₃)₃–OGeH₃", "ωB97M-V": 66.9, "PBE0-D3(BJ)": 73.1, "r²SCAN-D4": 76.9, "LC-ωPBE-D3(BJ)": 63.4, "ωB97M-V in C-PCM": 107.7}, {"member": "Ge(GeH₃)₂(OH)–OGeH₃", "ωB97M-V": 50.2, "PBE0-D3(BJ)": 53.1, "r²SCAN-D4": 44.7, "LC-ωPBE-D3(BJ)": 51.9, "ωB97M-V in C-PCM": 53.4}, {"member": "Ge(GeH₃)(OH)₂–OGeH₃", "ωB97M-V": 54.6, "PBE0-D3(BJ)": 60.2, "r²SCAN-D4": 52.6, "LC-ωPBE-D3(BJ)": 58.1, "ωB97M-V in C-PCM": 59.2}, {"member": "Ge(OH)₃–OGeH₃", "ωB97M-V": 43.2, "PBE0-D3(BJ)": 44.9, "r²SCAN-D4": 33.1, "LC-ωPBE-D3(BJ)": 46.7, "ωB97M-V in C-PCM": 49.4}], "agreement": {"margin": 4.0, "all methods": {"on_each_member's_sign": {"agree": 4, "disagree": 0}, "on_each_pair's_order": {"agree": 5, "disagree": 0, "too_close_to_tell": 1}}, "PBE0-D3(BJ) against ωB97M-V": {"on_each_member's_sign": {"agree": 4, "disagree": 0}, "on_each_pair's_order": {"agree": 6, "disagree": 0}, "mean_difference": 4.1, "mean_absolute_difference_as_percent_of_the_mean_size": 7.6, "mean_absolute_difference_in_changes_between_members_as_percent_of_their_mean_size": 21.5}, "r²SCAN-D4 against ωB97M-V": {"on_each_member's_sign": {"agree": 4, "disagree": 0}, "on_each_pair's_order": {"agree": 6, "disagree": 0}, "mean_difference": -1.9, "mean_absolute_difference_as_percent_of_the_mean_size": 12.8, "mean_absolute_difference_in_changes_between_members_as_percent_of_their_mean_size": 84.5}, "LC-ωPBE-D3(BJ) against ωB97M-V": {"on_each_member's_sign": {"agree": 4, "disagree": 0}, "on_each_pair's_order": {"agree": 6, "disagree": 0}, "mean_difference": 1.3, "mean_absolute_difference_as_percent_of_the_mean_size": 5.7, "mean_absolute_difference_in_changes_between_members_as_percent_of_their_mean_size": 30.2}, "ωB97M-V in C-PCM against ωB97M-V": {"on_each_member's_sign": {"agree": 4, "disagree": 0}, "on_each_pair's_order": {"agree": 5, "disagree": 0, "too_close_to_tell": 1}, "mean_difference": 13.7, "mean_absolute_difference_as_percent_of_the_mean_size": 25.5, "mean_absolute_difference_in_changes_between_members_as_percent_of_their_mean_size": 151.5}}}, {"quantity": "the free energy of the whole reaction with the neutral reagent, between separate molecules with no explicit water at 25 °C, in kJ/mol", "methods_and_checks": ["Each cluster is a free molecule, whose name gives the bond that breaks after a dash, or as atoms 1 and 2 of its SMILES, and one step's rate isn't a film's etch rate. The functionals' values are def2-TZVPD single points by PySCF 2.15.1, in SMD water unless another continuum is named, on B3LYP-D4's structures, which a learned potential proposed, and with B3LYP-D4's vibrations. Any CCSD(T) is Psi4 1.11's DLPNO, with MP2's correction to the basis limit and ωB97M-V's solvation. The separate reactants are the cluster alone, and the etchant with its waters, each at 1 mol/L but for water, which is pure.", "Against eight measured equilibria, ωB97M-V's net reactions are 28 kJ/mol (109%) too favourable for the four in which HF replaces a borate's OH, and 6 (47%) off on average for the rest.", "Against the NBS tables (Wagman et al., J. Phys. Chem. Ref. Data 11, Suppl. 2, 1982), ωB97M-V in SMD hydrates a lone HF 14 kJ/mol (43%) too weakly, and a water 4 kJ/mol (16%) too strongly, which by itself makes the side with HF too high."], "members": [{"member": "Ge(GeH₃)₃–OGeH₃", "ωB97M-V": -38.4, "PBE0-D3(BJ)": -34.3, "r²SCAN-D4": -38.9, "LC-ωPBE-D3(BJ)": -33.9, "ωB97M-V in C-PCM": -31.6}, {"member": "Ge(GeH₃)₂(OH)–OGeH₃", "ωB97M-V": -38.5, "PBE0-D3(BJ)": -35.3, "r²SCAN-D4": -39.5, "LC-ωPBE-D3(BJ)": -34.8, "CCSD(T)": -31.4, "ωB97M-V in C-PCM": -32.2}, {"member": "Ge(GeH₃)(OH)₂–OGeH₃", "ωB97M-V": -35.4, "PBE0-D3(BJ)": -32.5, "r²SCAN-D4": -36.4, "LC-ωPBE-D3(BJ)": -32.3, "CCSD(T)": -28.6, "ωB97M-V in C-PCM": -30.1}, {"member": "Ge(OH)₃–OGeH₃", "ωB97M-V": -23.3, "PBE0-D3(BJ)": -22.5, "r²SCAN-D4": -26.0, "LC-ωPBE-D3(BJ)": -22.1, "CCSD(T)": -18.2, "ωB97M-V in C-PCM": -18.5}], "agreement": {"margin": 4.0, "all methods": {"on_each_member's_sign": {"agree": 4, "disagree": 0}, "on_each_pair's_order": {"agree": 3, "disagree": 0, "too_close_to_tell": 3}}, "PBE0-D3(BJ) against ωB97M-V": {"on_each_member's_sign": {"agree": 4, "disagree": 0}, "on_each_pair's_order": {"agree": 3, "disagree": 0, "too_close_to_tell": 3}, "mean_difference": 2.75, "mean_absolute_difference_as_percent_of_the_mean_size": 8.1, "mean_absolute_difference_in_changes_between_members_as_percent_of_their_mean_size": 21.0}, "r²SCAN-D4 against ωB97M-V": {"on_each_member's_sign": {"agree": 4, "disagree": 0}, "on_each_pair's_order": {"agree": 3, "disagree": 0, "too_close_to_tell": 3}, "mean_difference": -1.3, "mean_absolute_difference_as_percent_of_the_mean_size": 3.8, "mean_absolute_difference_in_changes_between_members_as_percent_of_their_mean_size": 13.6}, "LC-ωPBE-D3(BJ) against ωB97M-V": {"on_each_member's_sign": {"agree": 4, "disagree": 0}, "on_each_pair's_order": {"agree": 3, "disagree": 0, "too_close_to_tell": 3}, "mean_difference": 3.13, "mean_absolute_difference_as_percent_of_the_mean_size": 9.2, "mean_absolute_difference_in_changes_between_members_as_percent_of_their_mean_size": 21.6}, "ωB97M-V in C-PCM against ωB97M-V": {"on_each_member's_sign": {"agree": 4, "disagree": 0}, "on_each_pair's_order": {"agree": 3, "disagree": 0, "too_close_to_tell": 3}, "mean_difference": 5.8, "mean_absolute_difference_as_percent_of_the_mean_size": 17.1, "mean_absolute_difference_in_changes_between_members_as_percent_of_their_mean_size": 14.4}, "CCSD(T) against ωB97M-V": {"on_each_member's_sign": {"agree": 3, "disagree": 0}, "on_each_pair's_order": {"agree": 2, "disagree": 0, "too_close_to_tell": 1}, "mean_difference": 6.33, "mean_absolute_difference_as_percent_of_the_mean_size": 19.5, "mean_absolute_difference_in_changes_between_members_as_percent_of_their_mean_size": 13.2}}}]}